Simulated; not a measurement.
{"formula": "C", "space_group": "Fd-3m", "property": "the elastic constants, and the bulk, shear and Young's moduli, in a hybrid", "method": {"name": "small strains in a hybrid, starting from the crystal as relaxed in r²SCAN0", "program": "dft", "run_in": "r²SCAN0", "as_run": ["The DFT code strained the relaxed crystal in r²SCAN0. Its stresses are corrected for a coarse k-mesh by runs of r²SCAN."], "in_general": "The crystal is strained slightly along each independent direction, in the hybrid that relaxed it and its own magnetic order. Each cell's atoms are relaxed on a coarse k-mesh, and r²SCAN's change of stress on a fine one corrects for that, except in a magnetic or correlated insulator, or where a strain nearly closes r²SCAN's gap. The moduli are Hill's means at 0 K. The DFT code relaxes the crystal and each strained cell's atoms, and gives the stresses. Our own scripts combine them and fit the constants."}, "notes": ["The DFT code strained the relaxed crystal in r²SCAN0. Its stresses are corrected for a coarse k-mesh by runs of r²SCAN."], "values": {"bulk_modulus_in_GPa": 479, "shear_modulus_in_GPa": 582, "Young's_modulus_in_GPa": 1243}, "structure": {"origin_choice": 2, "cell": {"a": 3.54}, "sites": [["C", "8a", 0.125, 0.125, 0.125]], "relaxed_in": "r²SCAN0", "starting_structure": "a measured one from the Crystallography Open Database"}, "notes_on_the_results": {"notes": ["Elastic constants in GPa (atoms relaxed under strains of about 1%): C₁₁ = 1174, C₁₂ = 132, C₄₄ = 626.", "A polycrystal, by Hill's mean: bulk modulus 479 GPa, shear modulus 582 GPa, Young's modulus 1243 GPa, Poisson's ratio 0.07.", "Held at the hybrid's lattice and not its own, and with its atoms relaxed, r²SCAN gives a bulk modulus of 480 GPa and a shear modulus of 566 GPa."]}, "run_times": {"this_calculation": ["r²SCAN relaxation in a fixed cell for the elastic constants, 3 runs (2 atoms, 12×12×12 k-mesh): from 1 s (1 step) to 2 s (3 steps) on 4 vCPUs (AMD EPYC), summing to 5 s.", "r²SCAN0 relaxation in a fixed cell for the elastic constants, 2 runs (2 atoms, 6×6×6 k-mesh, 2 steps): 4 s each on 16 vCPUs.", "r²SCAN single point for the elastic constants, 4 runs (2 atoms): from 1 s (6×6×6 k-mesh) to 1 s (12×12×12 k-mesh) on 4 vCPUs (AMD EPYC), summing to 4 s.", "Together these used 2.7 vCPU-minutes."]}}